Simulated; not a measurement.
{"formula": "Mn2SbAs", "space_group": "P-6m2", "property": "orbital make-up of the electronic states", "method": {"name": "r²SCAN, with Löwdin's projections of the states", "program": "our DFT code", "known_error": "In our tests on 61 crystals, our DFT code and VASP agreed within 0.05 eV on a centre and 1 point on a share nine times in ten, but another choice of orbitals often changes a share by 10 to 60% of itself, and typically moves a centre by 0.1 eV, or by 0.3 for an early metal's d and 0.7 for a metal's p."}, "notes": ["Our DFT code projects the states on free atoms' orbitals, made orthogonal by Löwdin's method, and our own script averages over energy, so counts and shares are approximate.", "A shell's centre is the mean energy of the middle 80% of its filled states, over all its element's atoms, and its marks are the means around their 10% and 90% points. Its count includes its share of the bonds, so a formally empty shell has one too.", "Energies are from the Fermi level, and states are counted down to −12 eV, or −17 for Sb 5s, Sb 5p, As 4s and As 4p. A shell may have gaps between its marks, so its centre is a mean and needn't be a level. Weight in a distant band can pull a mark far out, and the centre too.", "Densities of states are of both spins, and are converged to about 5%, except beside narrow peaks and in dips. Those at the Fermi level are averaged over about 0.1 eV, so beside a steep edge they take in its tail.", "The rest of the states lies in shells that aren't named, such as most elements' outer s, or in no orbital, as between the atoms. Most metals' empty p shells aren't projected on, so their neighbours' counts and shares take in part of that weight.", "These states are calculated without spin–orbit coupling, which would split Sb 5p.", "The remaining notes are on the crystal's structure and ground state.", "r²SCAN can give a metal moments that are too large, or that the real one lacks, and can choose the wrong order.", "r²SCAN's large moments on Mn made several metals' volumes over 5% too large in our tests."], "structure": {"cell": {"a": 3.926, "c": 5.88}, "sites": [["Mn", "2g", 0, 0, 0.2648], ["Sb", "1c", "1/3", "2/3", 0], ["As", "1f", "2/3", "1/3", 0.5]], "relaxed_in": "r²SCAN", "starting_structure": "a calculated one from the Materials Project"}, "values": {"filled_shells": {"Mn 3d": {"electrons_per_atom": 5.5, "centre_eV": -3.49, "lower_mark_eV": -4.9, "upper_mark_eV": -1.6}, "Sb 5s": {"electrons_per_atom": 1.8, "centre_eV": -9.84, "lower_mark_eV": -11.1, "upper_mark_eV": -5.2}, "Sb 5p": {"electrons_per_atom": 3.8, "centre_eV": -3.38, "lower_mark_eV": -5.7, "upper_mark_eV": -1.2}, "As 4s": {"electrons_per_atom": 1.8, "centre_eV": -11.37, "lower_mark_eV": -12.3, "upper_mark_eV": -6.9}, "As 4p": {"electrons_per_atom": 4.0, "centre_eV": -3.46, "lower_mark_eV": -5.6, "upper_mark_eV": -1.2}}, "states_at_the_fermi_level_per_eV_per_atom": 0.42, "mean_states_per_eV_per_atom_in_ranges_from_the_fermi_level": {"−1.5 to 0 eV": 0.34, "−0.3 to 0 eV": 0.37, "0 to 0.3 eV": 0.45, "0 to 1.5 eV": 0.75}, "shares_at_the_fermi_level_percent": {"Mn 3d": 52, "As 4p": 19, "Sb 5p": 17, "Sb 5s": 2, "As 4s": 1, "the rest": 9}, "states_at_the_fermi_level_per_eV_per_atom_of_its_element": {"Mn 3d": 0.43, "Sb 5s": 0.029, "Sb 5p": 0.29, "As 4s": 0.018, "As 4p": 0.33}}, "ground_state": {"method": "r²SCAN", "program": "our DFT code", "energy_above_hull_meV_per_atom": 38, "magnetic_order": "ferromagnetic"}, "notes_on_the_results": {"notes": ["Within 1.5 eV of the Fermi level the density of states, per eV and atom and averaged over about 0.1 eV, is highest (1.66) at the upper end of that range. Within 1.5 eV of the Fermi level it is lowest (0.32) at −1.05 eV."]}, "run_times": {"this_property": ["Our DFT code, r²SCAN single point with density of states (4 atoms, 726 k-points, 3,971-point k-mesh for the density of states, spin-polarised): 68 s on 4 vCPUs (AMD EPYC)."]}}